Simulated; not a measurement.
{"material": "amorphous Ti₀.₆Sc₀.₄O₁.₃₁N₀.₃₃ on Si", "family": "amorphous insulators on silicon, germanium and other cubic channels", "design": {"channel": "Si", "host": "Ti", "guest": "Sc", "share": 0.4, "nitrogen": 0.2}, "what": "one periodic stack of amorphous Ti₀.₆Sc₀.₄O₁.₃₁N₀.₃₃ and Si(001), with two interfaces", "formula": "Sc18Ti27N18O70Si88", "method": "A stack is periodic, with two abrupt interfaces on Si(001), and has no native oxide, interlayer, hydrogen or fixed charge. The insulator has just enough extra anions to take the electrons of the faces' cut bonds. The insulator was melted and quenched between the faces by the learned potential PET-MAD, with every mass set to 25 u, under restraints that keep the channel whole, its back bonds free of anions, the anions apart and the film unpolarised. Then r²SCAN relaxed it for up to about eight steps at one k-point, with the channel's inner planes held, and lined up the two sides by the potentials at their atoms. The insulator's edges are medians over 6 cells of the glass alone, which PET-MAD quenched and r²SCAN relaxed. They are from PBE0 with 1/ε∞ of exact exchange, in one snapshot of PET-MAD's zero-point and 300 K vibrations. The channel's edges are HSE06's at r²SCAN's lattice, with the valence edge raised as spin–orbit coupling raises r²SCAN's. The code is our DFT code, but for the channel's lattice and spin–orbit shift and the glass's ε∞, which are VASP's.", "check_against_measurements": {"summary": "This method failed its check, against internal photoemission from one group on 12 channels and photoemission from seven groups on silicon. Between channels, a change in the insulator's conduction edge over the channel's valence edge was 0.68 eV off (root mean square), where 0.5 was allowed and predicting no change gives 0.70. A change of insulator was 0.69 eV off for electrons, against 0.64, and 0.87 for holes, against 0.92. Without silica, both were about twice as far off as predicting no change. Against internal photoemission, the conduction edges of insulators other than silica lay 0.5 eV too low on silicon, on average, and 0.5 eV too high on germanium. Barriers for holes were 0.7 eV too high on average, and Al₂O₃'s and HfO₂'s on silicon 0.9 to 2.3 eV too high. Nine of the alloy channels weren't compared, SiGe among them. The channel's gap, which the barrier for electrons subtracts, is unchecked, as are the density, the permittivity and the bonds.", "properties": {}}, "caveats": ["The potential feels no long-range field, and it sets where the ions near the interface end up, and so the interface's dipole. Melting eight pairs again in r²SCAN moved their mean barriers by up to 0.7 eV, and the standard errors leave that out.", "A stack has a gap if r²SCAN gives it over 0.3 eV at its one k-point. The others are averaged in, and the mean is unsound if they are the majority.", "By our own rule, a cell is partly crystallised if its cations' strongest Bragg peak is over half a perfect crystal's. Glassy ones have 0.15 to 0.4 of it, and some lie between.", "The hybrid's gaps of these glasses can miss those of real films by about 2 eV either way. Silica's is 9.9 eV against a measured 8.9 (Afanas'ev and Stesmans, 2000)."], "against_photoemission": "This very pair wasn't compared. In the check's TiO₂ on Si, the barrier for holes is 1.13 eV above one group's measured value. Nitrogen moves the valence edge, and this design may miss by another amount.", "this_stack": {"electron_barrier_ev": 0.122, "hole_barrier_ev": 2.558, "r2scan_gap_at_one_k_point_ev": 0.509}, "mean_of_all_stacks": {"electron_barrier_ev": 0.065, "hole_barrier_ev": 2.613, "percent_with_a_gap": 50.0}, "partly_crystallised": false, "strongest_bragg_peak_of_the_cations": 0.245, "mean_atom_of_the_channel_faces": {"bonds_to_insulator_anions": 2.0, "bonds_to_insulator_cations": 0.062, "bonds_along_the_face": 0.0, "share_with_under_four_bonds": 0.0}, "largest_force_left_ev_angstrom": 0.046, "quench_ps": 14.1, "structure_from_learned_potential": {"lattice_angstrom": [[10.88, 0.0, 0.0], [0.0, 10.88, 0.0], [0.0, 0.0, 29.847]], "sites_fractional": [["Si", 0.9843, 0.9757, 0.4565], ["Si", 0.2768, 0.2907, 0.4741], ["Si", 0.9684, 0.4811, 0.4628], ["Si", 0.2805, 0.77, 0.4549], ["Si", 0.4879, 0.9791, 0.4656], ["Si", 0.7672, 0.2674, 0.453], ["Si", 0.4967, 0.4902, 0.4531], ["Si", 0.7678, 0.7802, 0.4537], ["Si", 0.1286, 0.381, 0.4203], ["Si", 0.3734, 0.1305, 0.4227], ["Si", 0.1302, 0.874, 0.4113], ["Si", 0.3832, 0.629, 0.4089], ["Si", 0.6301, 0.3764, 0.4076], ["Si", 0.8816, 0.1244, 0.4111], ["Si", 0.6248, 0.8877, 0.4106], ["Si", 0.8752, 0.6273, 0.4128], ["Si", 0.0087, 0.2539, 0.3679], ["Si", 0.2537, 0.0077, 0.3684], ["Si", 0.0032, 0.7486, 0.3658], ["Si", 0.2491, 0.5006, 0.3675], ["Si", 0.4958, 0.2464, 0.3678], ["Si", 0.7524, 0.006, 0.3644], ["Si", 0.5065, 0.7553, 0.3644], ["Si", 0.7531, 0.505, 0.3643], ["Si", 0.125, 0.125, 0.319], ["Si", 0.375, 0.375, 0.319], ["Si", 0.125, 0.625, 0.319], ["Si", 0.375, 0.875, 0.319], ["Si", 0.625, 0.125, 0.319], ["Si", 0.875, 0.375, 0.319], ["Si", 0.625, 0.625, 0.319], ["Si", 0.875, 0.875, 0.319], ["Si", 0.0, 0.0, 0.2734], ["Si", 0.25, 0.25, 0.2734], ["Si", 0.0, 0.5, 0.2734], ["Si", 0.25, 0.75, 0.2734], ["Si", 0.5, 0.0, 0.2734], ["Si", 0.75, 0.25, 0.2734], ["Si", 0.5, 0.5, 0.2734], ["Si", 0.75, 0.75, 0.2734], ["Si", 0.125, 0.375, 0.2278], ["Si", 0.375, 0.125, 0.2278], ["Si", 0.125, 0.875, 0.2278], ["Si", 0.375, 0.625, 0.2278], ["Si", 0.625, 0.375, 0.2278], ["Si", 0.875, 0.125, 0.2278], ["Si", 0.625, 0.875, 0.2278], ["Si", 0.875, 0.625, 0.2278], ["Si", 0.0, 0.25, 0.1823], ["Si", 0.25, 0.0, 0.1823], ["Si", 0.0, 0.75, 0.1823], ["Si", 0.25, 0.5, 0.1823], ["Si", 0.5, 0.25, 0.1823], ["Si", 0.75, 0.0, 0.1823], ["Si", 0.5, 0.75, 0.1823], ["Si", 0.75, 0.5, 0.1823], ["Si", 0.125, 0.125, 0.1367], ["Si", 0.375, 0.375, 0.1367], ["Si", 0.125, 0.625, 0.1367], ["Si", 0.375, 0.875, 0.1367], ["Si", 0.625, 0.125, 0.1367], ["Si", 0.875, 0.375, 0.1367], ["Si", 0.625, 0.625, 0.1367], ["Si", 0.875, 0.875, 0.1367], ["Si", 0.0011, 0.0018, 0.0861], ["Si", 0.2537, 0.2408, 0.0888], ["Si", 0.9966, 0.4998, 0.0931], ["Si", 0.2452, 0.7579, 0.0938], ["Si", 0.5007, 0.9947, 0.0886], ["Si", 0.7552, 0.2483, 0.0878], ["Si", 0.5075, 0.4941, 0.0912], ["Si", 0.7501, 0.7498, 0.0886], ["Si", 0.1103, 0.3629, 0.0503], ["Si", 0.3819, 0.1172, 0.0385], ["Si", 0.1356, 0.8758, 0.0412], ["Si", 0.3715, 0.626, 0.0559], ["Si", 0.6339, 0.3772, 0.041], ["Si", 0.879, 0.1276, 0.0363], ["Si", 0.6143, 0.8599, 0.0404], ["Si", 0.883, 0.6255, 0.0448], ["Si", 0.9898, 0.2879, 0.9891], ["Si", 0.2845, 0.9658, 0.9898], ["Si", 0.0431, 0.7131, 0.0008], ["Si", 0.2382, 0.5012, 0.0176], ["Si", 0.5309, 0.23, 0.9952], ["Si", 0.7237, 0.0078, 0.9974], ["Si", 0.4649, 0.7253, 0.9965], ["Si", 0.7774, 0.4936, 0.9953], ["Ti", 0.6726, 0.4015, 0.6197], ["Ti", 0.9244, 0.4738, 0.5696], ["Sc", 0.0215, 0.7676, 0.7397], ["O", 0.4153, 0.2801, 0.7175], ["N", 0.6842, 0.9727, 0.6877], ["O", 0.0335, 0.333, 0.579], ["O", 0.0335, 0.7251, 0.8142], ["O", 0.4256, 0.9161, 0.7382], ["O", 0.8312, 0.0622, 0.5771], ["O", 0.6313, 0.4814, 0.7374], ["N", 0.0724, 0.2659, 0.9404], ["N", 0.2693, 0.5874, 0.8098], ["N", 0.6765, 0.7843, 0.6035], ["Sc", 0.2259, 0.2942, 0.6963], ["Sc", 0.4297, 0.6189, 0.6337], ["Sc", 0.9093, 0.3544, 0.7667], ["Ti", 0.4126, 0.4568, 0.9395], ["O", 0.2619, 0.3008, 0.5298], ["O", 0.7801, 0.5774, 0.5699], ["O", 0.3349, 0.4106, 0.9912], ["Ti", 0.92, 0.1928, 0.6057], ["N", 0.0226, 0.5204, 0.8951], ["Ti", 0.1809, 0.1853, 0.8005], ["O", 0.0158, 0.4365, 0.8171], ["Ti", 0.4738, 0.2291, 0.7793], ["O", 0.1583, 0.1297, 0.6873], ["O", 0.7035, 0.7259, 0.7358], ["O", 0.0656, 0.0925, 0.5978], ["Ti", 0.8123, 0.672, 0.6225], ["O", 0.3051, 0.8874, 0.8295], ["O", 0.9883, 0.0041, 0.9108], ["O", 0.4149, 0.7284, 0.5658], ["O", 0.7254, 0.5658, 0.9518], ["O", 0.8277, 0.5426, 0.7792], ["Sc", 0.3618, 0.8833, 0.8993], ["Ti", 0.2937, 0.9574, 0.7736], ["Ti", 0.2573, 0.6406, 0.7225], ["O", 0.0409, 0.0167, 0.5038], ["O", 0.9033, 0.8408, 0.6156], ["O", 0.5395, 0.5334, 0.5034], ["O", 0.7749, 0.3211, 0.8116], ["Ti", 0.3571, 0.4696, 0.8432], ["N", 0.1526, 0.6019, 0.9866], ["O", 0.7729, 0.9239, 0.9558], ["O", 0.901, 0.4386, 0.7053], ["O", 0.6979, 0.2113, 0.4955], ["Ti", 0.1985, 0.7388, 0.8243], ["O", 0.5485, 0.5279, 0.5908], ["O", 0.506, 0.9903, 0.8897], ["O", 0.7271, 0.5652, 0.8588], ["O", 0.2257, 0.7396, 0.8873], ["Sc", 0.4409, 0.423, 0.548], ["Ti", 0.7392, 0.9321, 0.621], ["O", 0.8781, 0.8736, 0.4704], ["N", 0.1828, 0.659, 0.6688], ["O", 0.8672, 0.3707, 0.4699], ["N", 0.9798, 0.5841, 0.6156], ["O", 0.2271, 0.6938, 0.498], ["O", 0.8282, 0.7964, 0.8727], ["N", 0.2649, 0.4725, 0.9035], ["O", 0.2797, 0.4611, 0.7315], ["O", 0.3811, 0.8444, 0.9742], ["Ti", 0.1595, 0.4567, 0.7842], ["O", 0.612, 0.1642, 0.7509], ["O", 0.0697, 0.8871, 0.684], ["N", 0.3387, 0.1242, 0.7896], ["O", 0.4732, 0.408, 0.7914], ["O", 0.3258, 0.005, 0.5771], ["O", 0.5585, 0.7563, 0.8867], ["Ti", 0.1133, 0.1091, 0.9149], ["Ti", 0.2506, 0.6859, 0.5582], ["Ti", 0.7368, 0.8847, 0.7434], ["O", 0.6033, 0.0281, 0.6027], ["O", 0.857, 0.169, 0.7484], ["Ti", 0.7727, 0.5735, 0.72], ["O", 0.4099, 0.0701, 0.664], ["Ti", 0.0298, 0.5265, 0.6764], ["O", 0.5433, 0.2903, 0.5822], ["O", 0.0835, 0.577, 0.7406], ["N", 0.2837, 0.5168, 0.582], ["N", 0.0064, 0.7497, 0.9468], ["O", 0.5429, 0.0087, 0.5156], ["N", 0.2467, 0.3501, 0.8257], ["O", 0.3828, 0.8697, 0.4739], ["O", 0.2102, 0.7888, 0.7571], ["O", 0.4253, 0.6271, 0.7067], ["O", 0.9003, 0.9065, 0.7473], ["Sc", 0.0084, 0.9496, 0.5634], ["N", 0.4801, 0.6096, 0.9571], ["O", 0.3978, 0.386, 0.4737], ["Sc", 0.6671, 0.8992, 0.863], ["Ti", 0.0656, 0.7657, 0.6375], ["N", 0.6635, 0.2707, 0.664], ["Sc", 0.4697, 0.9144, 0.5753], ["Sc", 0.2364, 0.0679, 0.627], ["O", 0.9096, 0.6798, 0.6893], ["Ti", 0.7337, 0.1544, 0.6998], ["N", 0.2494, 0.0143, 0.9371], ["Sc", 0.4772, 0.2404, 0.6495], ["Sc", 0.6195, 0.6603, 0.5483], ["Ti", 0.9021, 0.865, 0.9211], ["Sc", 0.659, 0.1524, 0.5546], ["O", 0.9938, 0.5224, 0.5147], ["O", 0.8763, 0.3858, 0.9808], ["O", 0.8893, 0.1404, 0.6632], ["O", 0.6282, 0.1172, 0.9758], ["Ti", 0.1311, 0.6265, 0.9229], ["O", 0.6809, 0.9446, 0.7971], ["O", 0.7228, 0.5499, 0.6562], ["Ti", 0.4635, 0.4595, 0.7208], ["N", 0.8044, 0.3283, 0.5894], ["O", 0.5097, 0.4814, 0.8802], ["O", 0.1287, 0.0316, 0.7725], ["Ti", 0.6136, 0.6091, 0.9054], ["Sc", 0.0129, 0.0514, 0.7143], ["Ti", 0.4955, 0.9396, 0.6834], ["O", 0.6956, 0.7371, 0.4973], ["O", 0.5012, 0.2882, 0.9446], ["Sc", 0.6611, 0.4592, 0.8091], ["O", 0.2927, 0.2569, 0.6249], ["N", 0.1427, 0.8059, 0.5846], ["Ti", 0.1982, 0.3658, 0.5904], ["O", 0.1274, 0.402, 0.6549], ["O", 0.5568, 0.2138, 0.8345], ["O", 0.117, 0.1766, 0.8578], ["O", 0.7295, 0.0765, 0.8719], ["O", 0.1061, 0.293, 0.755], ["Sc", 0.9067, 0.6018, 0.8434], ["Ti", 0.1171, 0.3803, 0.8848], ["Sc", 0.7256, 0.1424, 0.8075], ["O", 0.4523, 0.8203, 0.6461], ["O", 0.4685, 0.4377, 0.66], ["Sc", 0.5787, 0.1499, 0.8976]]}, "structure_after_r2scan": {"lattice_angstrom": [[10.88, 0.0, 0.0], [0.0, 10.88, 0.0], [0.0, 0.0, 29.847]], "sites_fractional": [["Si", 0.9808, 0.9758, 0.4552], ["Si", 0.272, 0.2905, 0.471], ["Si", 0.9646, 0.4813, 0.4614], ["Si", 0.2758, 0.7692, 0.4531], ["Si", 0.4801, 0.9781, 0.4629], ["Si", 0.7645, 0.2688, 0.4522], ["Si", 0.493, 0.4889, 0.4511], ["Si", 0.7634, 0.7822, 0.4533], ["Si", 0.1245, 0.3822, 0.4194], ["Si", 0.3689, 0.1305, 0.4215], ["Si", 0.1264, 0.8743, 0.4105], ["Si", 0.3804, 0.629, 0.4082], ["Si", 0.6284, 0.3766, 0.4068], ["Si", 0.8785, 0.125, 0.411], ["Si", 0.622, 0.8885, 0.4101], ["Si", 0.8711, 0.628, 0.4132], ["Si", 0.0065, 0.253, 0.3673], ["Si", 0.252, 0.0061, 0.3675], ["Si", 0.0008, 0.7472, 0.3655], ["Si", 0.2479, 0.4997, 0.3666], ["Si", 0.4947, 0.2459, 0.3671], ["Si", 0.7513, 0.0056, 0.3641], ["Si", 0.5056, 0.7547, 0.3639], ["Si", 0.7526, 0.5049, 0.3638], ["Si", 0.125, 0.125, 0.319], ["Si", 0.375, 0.375, 0.319], ["Si", 0.125, 0.625, 0.319], ["Si", 0.375, 0.875, 0.319], ["Si", 0.625, 0.125, 0.319], ["Si", 0.875, 0.375, 0.319], ["Si", 0.625, 0.625, 0.319], ["Si", 0.875, 0.875, 0.319], ["Si", 0.0, 0.0, 0.2734], ["Si", 0.25, 0.25, 0.2734], ["Si", 0.0, 0.5, 0.2734], ["Si", 0.25, 0.75, 0.2734], ["Si", 0.5, 0.0, 0.2734], ["Si", 0.75, 0.25, 0.2734], ["Si", 0.5, 0.5, 0.2734], ["Si", 0.75, 0.75, 0.2734], ["Si", 0.125, 0.375, 0.2278], ["Si", 0.375, 0.125, 0.2278], ["Si", 0.125, 0.875, 0.2278], ["Si", 0.375, 0.625, 0.2278], ["Si", 0.625, 0.375, 0.2278], ["Si", 0.875, 0.125, 0.2278], ["Si", 0.625, 0.875, 0.2278], ["Si", 0.875, 0.625, 0.2278], ["Si", 0.0, 0.25, 0.1823], ["Si", 0.25, 0.0, 0.1823], ["Si", 0.0, 0.75, 0.1823], ["Si", 0.25, 0.5, 0.1823], ["Si", 0.5, 0.25, 0.1823], ["Si", 0.75, 0.0, 0.1823], ["Si", 0.5, 0.75, 0.1823], ["Si", 0.75, 0.5, 0.1823], ["Si", 0.125, 0.125, 0.1367], ["Si", 0.375, 0.375, 0.1367], ["Si", 0.125, 0.625, 0.1367], ["Si", 0.375, 0.875, 0.1367], ["Si", 0.625, 0.125, 0.1367], ["Si", 0.875, 0.375, 0.1367], ["Si", 0.625, 0.625, 0.1367], ["Si", 0.875, 0.875, 0.1367], ["Si", 0.0006, 0.0018, 0.0864], ["Si", 0.2525, 0.2411, 0.0887], ["Si", 0.996, 0.4999, 0.0931], ["Si", 0.2455, 0.7574, 0.0936], ["Si", 0.4997, 0.9945, 0.0885], ["Si", 0.7543, 0.2485, 0.0877], ["Si", 0.5066, 0.4946, 0.0912], ["Si", 0.7491, 0.75, 0.0886], ["Si", 0.1089, 0.3627, 0.0501], ["Si", 0.3796, 0.1167, 0.0381], ["Si", 0.1327, 0.8746, 0.041], ["Si", 0.3699, 0.6243, 0.0551], ["Si", 0.632, 0.3773, 0.0406], ["Si", 0.8765, 0.1259, 0.0362], ["Si", 0.6118, 0.8584, 0.0401], ["Si", 0.879, 0.6233, 0.0445], ["Si", 0.9857, 0.2864, 0.9902], ["Si", 0.2821, 0.9637, 0.99], ["Si", 0.038, 0.7125, 0.0014], ["Si", 0.2343, 0.5018, 0.017], ["Si", 0.5294, 0.229, 0.9953], ["Si", 0.7201, 0.0072, 0.9976], ["Si", 0.462, 0.7244, 0.9958], ["Si", 0.7751, 0.4913, 0.9946], ["Ti", 0.6616, 0.3987, 0.6183], ["Ti", 0.9166, 0.4762, 0.567], ["Sc", 0.0079, 0.765, 0.7389], ["O", 0.4031, 0.2793, 0.7152], ["N", 0.668, 0.9722, 0.6865], ["O", 0.0244, 0.3324, 0.5759], ["O", 0.0224, 0.7225, 0.813], ["O", 0.4108, 0.9134, 0.7357], ["O", 0.8143, 0.0645, 0.5746], ["O", 0.6194, 0.4817, 0.7344], ["N", 0.0701, 0.2617, 0.9416], ["N", 0.2597, 0.5866, 0.8089], ["N", 0.6654, 0.7831, 0.6031], ["Sc", 0.2135, 0.293, 0.6955], ["Sc", 0.4172, 0.6149, 0.6311], ["Sc", 0.8979, 0.3541, 0.7643], ["Ti", 0.4109, 0.4542, 0.9388], ["O", 0.2559, 0.3005, 0.5271], ["O", 0.7739, 0.5839, 0.5666], ["O", 0.329, 0.4121, 0.9891], ["Ti", 0.9041, 0.1907, 0.6039], ["N", 0.0205, 0.5151, 0.8932], ["Ti", 0.1709, 0.1852, 0.8], ["O", 0.002, 0.4375, 0.8137], ["Ti", 0.4631, 0.2286, 0.7782], ["O", 0.1432, 0.1299, 0.6852], ["O", 0.6899, 0.7255, 0.7325], ["O", 0.0494, 0.0908, 0.5962], ["Ti", 0.8013, 0.6723, 0.6199], ["O", 0.294, 0.8855, 0.8281], ["O", 0.9823, 0.0018, 0.9106], ["O", 0.4019, 0.7258, 0.5642], ["O", 0.7232, 0.5639, 0.9507], ["O", 0.8154, 0.5438, 0.7767], ["Sc", 0.354, 0.8817, 0.899], ["Ti", 0.2811, 0.9565, 0.7723], ["Ti", 0.2443, 0.6408, 0.7206], ["O", 0.0372, 0.018, 0.5027], ["O", 0.8905, 0.8406, 0.6136], ["O", 0.5353, 0.5315, 0.5017], ["O", 0.761, 0.3213, 0.8081], ["Ti", 0.3484, 0.468, 0.8424], ["N", 0.1484, 0.6028, 0.9857], ["O", 0.7662, 0.9247, 0.9547], ["O", 0.889, 0.4382, 0.7031], ["O", 0.6916, 0.2139, 0.4945], ["Ti", 0.1877, 0.7377, 0.8238], ["O", 0.5391, 0.526, 0.5886], ["O", 0.4981, 0.9888, 0.889], ["O", 0.722, 0.5623, 0.8573], ["O", 0.2167, 0.7378, 0.8864], ["Sc", 0.4334, 0.4199, 0.5453], ["Ti", 0.7255, 0.9324, 0.6198], ["O", 0.8748, 0.8743, 0.4708], ["N", 0.1699, 0.6582, 0.6667], ["O", 0.8636, 0.3713, 0.4708], ["N", 0.9702, 0.583, 0.6138], ["O", 0.2185, 0.6939, 0.4961], ["O", 0.8197, 0.8003, 0.872], ["N", 0.263, 0.4664, 0.902], ["O", 0.2683, 0.4612, 0.7301], ["O", 0.3765, 0.8421, 0.9732], ["Ti", 0.1487, 0.4577, 0.7833], ["O", 0.6006, 0.1648, 0.7492], ["O", 0.0579, 0.8865, 0.6828], ["N", 0.3273, 0.1231, 0.7874], ["O", 0.4647, 0.4079, 0.7892], ["O", 0.3096, 0.003, 0.5752], ["O", 0.5539, 0.7543, 0.8851], ["Ti", 0.1083, 0.1057, 0.9153], ["Ti", 0.2377, 0.6843, 0.556], ["Ti", 0.7221, 0.8835, 0.7417], ["O", 0.5881, 0.0221, 0.601], ["O", 0.8459, 0.1674, 0.7461], ["Ti", 0.7603, 0.5721, 0.7174], ["O", 0.3962, 0.0686, 0.6613], ["Ti", 0.0192, 0.5255, 0.6742], ["O", 0.5345, 0.2875, 0.5802], ["O", 0.074, 0.5756, 0.7385], ["N", 0.2743, 0.5152, 0.58], ["N", 0.998, 0.7464, 0.9464], ["O", 0.531, 0.0103, 0.5138], ["N", 0.2376, 0.3494, 0.824], ["O", 0.378, 0.8675, 0.4734], ["O", 0.1965, 0.7874, 0.7557], ["O", 0.4115, 0.6252, 0.7041], ["O", 0.8861, 0.904, 0.7446], ["Sc", 0.9949, 0.9477, 0.5605], ["N", 0.4764, 0.6092, 0.9556], ["O", 0.3944, 0.3842, 0.4718], ["Sc", 0.6581, 0.8993, 0.8621], ["Ti", 0.0534, 0.7667, 0.6361], ["N", 0.6501, 0.2672, 0.662], ["Sc", 0.4523, 0.9116, 0.573], ["Sc", 0.2212, 0.0693, 0.625], ["O", 0.9001, 0.6783, 0.6875], ["Ti", 0.7207, 0.1526, 0.6985], ["N", 0.2443, 0.0105, 0.9368], ["Sc", 0.4628, 0.2389, 0.647], ["Sc", 0.6097, 0.6598, 0.5458], ["Ti", 0.8938, 0.8638, 0.9206], ["Sc", 0.6385, 0.1425, 0.5498], ["O", 0.9911, 0.5264, 0.5132], ["O", 0.8743, 0.3845, 0.979], ["O", 0.8735, 0.13, 0.6609], ["O", 0.6253, 0.1163, 0.9752], ["Ti", 0.1196, 0.6292, 0.9231], ["O", 0.6695, 0.9442, 0.7956], ["O", 0.7122, 0.5493, 0.6534], ["Ti", 0.4504, 0.4581, 0.7188], ["N", 0.8001, 0.3371, 0.59], ["O", 0.5041, 0.4815, 0.878], ["O", 0.1174, 0.0326, 0.7712], ["Ti", 0.6089, 0.6081, 0.9047], ["Sc", 0.9994, 0.0495, 0.7128], ["Ti", 0.48, 0.937, 0.6808], ["O", 0.6863, 0.7452, 0.497], ["O", 0.4981, 0.2872, 0.9444], ["Sc", 0.6508, 0.4621, 0.8069], ["O", 0.2798, 0.255, 0.6226], ["N", 0.1281, 0.8041, 0.5826], ["Ti", 0.1878, 0.3639, 0.5871], ["O", 0.1161, 0.4007, 0.6534], ["O", 0.5435, 0.2094, 0.8331], ["O", 0.1152, 0.1758, 0.8587], ["O", 0.7205, 0.0775, 0.8701], ["O", 0.0964, 0.2922, 0.7544], ["Sc", 0.9009, 0.5931, 0.8418], ["Ti", 0.1162, 0.3753, 0.8869], ["Sc", 0.7129, 0.1419, 0.8062], ["O", 0.4349, 0.8185, 0.6436], ["O", 0.4552, 0.4359, 0.6576], ["Sc", 0.571, 0.1485, 0.8972]]}, "definitions": "The barrier for holes is the channel's valence edge less the insulator's, and that for electrons is the insulator's conduction edge less the channel's. By our own rule, the glass's valence edge passes over one filled level for every 20 anions, which in oxides usually puts it 0.2 to 0.7 eV under the highest, and with nitrogen can put it further. Its conduction edge passes over up to as many empty levels that are spread over fewer than ten atoms.", "run_times": ["r²SCAN and HSE06 on the channel's crystal in our DFT code (8 atoms): 26 s on 16 vCPUs (Intel Xeon).", "melt, quench and vibrations of the glass with PET-MAD, 6 runs (106 atoms): 2,267 to 3,290 s each on 4 vCPUs (AMD EPYC).", "r²SCAN relaxation of the glass in our DFT code, 6 runs (106 atoms): 126 to 557 s each on 16 vCPUs (AMD EPYC, Intel Xeon).", "levels of the glass in our DFT code, once with HSE06 and twice with dielectric-dependent PBE0, 6 runs (106 atoms): 236 to 696 s each on 16 vCPUs (AMD EPYC, Intel Xeon).", "melt and quench of the insulator on the channel with PET-MAD, 10 runs (221 atoms): 490 to 2,471 s each on 16 vCPUs (AMD EPYC, Intel Xeon).", "r²SCAN relaxation of the stack in our DFT code, 10 runs (221 atoms): 109 to 397 s each on 16 vCPUs (AMD EPYC, Intel Xeon)."]}